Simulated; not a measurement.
{"formula": "Sc2HfRh5B2", "space_group": "P4/mbm", "property": "plasma frequency and Fermi velocity", "method": {"name": "r²SCAN", "program": "The DFT code and BoltzTraP2 26.3.1", "known_error": "In our tests on 28 metals, its plasma frequencies missed the measured ones by 13% in the median and were mostly too high, most of all in the magnets Fe and FeSn, at 1.7 and 2.6 times the measured."}, "notes": ["BoltzTraP2 interpolated the bands from 1280 irreducible k-points. The sums over the Fermi surface are at 300 K, without spin–orbit coupling. The plasma frequency is Drude's, unscreened. All electrons are taken to have one mean free path λ, which isn't calculated. Correlations that make electrons heavier are left out."], "caution": "Some of these results are doubtful; see the notes after them.", "structure": {"cell": {"a": 9.398, "c": 3.159}, "sites": [["Sc", "4g", 0.1739, 0.6739, 0], ["Hf", "2a", 0, 0, 0], ["Rh", "2c", 0, 0.5, 0.5], ["Rh", "8j", 0.0718, 0.2227, 0.5], ["B", "4g", 0.379, 0.879, 0]], "relaxed_in": "r²SCAN", "starting_structure": "a calculated one from the Alexandria database"}, "values": {"plasma_frequency_eV": 3.47, "rms_fermi_velocity_1e5_m_per_s": 5.83, "resistivity_times_mean_free_path_1e-16_ohm_m2": 24.6, "lowest_plasma_frequency_eV": 1.33, "highest_plasma_frequency_eV": 5.71, "resistivity_times_mean_free_path_along_best_axis_1e-16_ohm_m2": 9.3, "resistivity_times_mean_free_path_along_worst_axis_1e-16_ohm_m2": 139}, "ground_state": {"method": "r²SCAN", "program": "dft", "energy_above_hull_meV_per_atom": 16, "magnetic_order": "none"}, "notes_on_the_results": {"notes": ["The plasma frequency is 1.33 eV in the ab plane and 5.71 along c, with a root mean square of 3.47. On their own k-mesh, these sums have 0.19 states per eV and atom at the Fermi level.", "The resistivity times λ is 139 × 10⁻¹⁶ Ω m² in the ab plane and 9.30 along c, with a harmonic mean of 24.6.", "Its free electrons move almost only along one direction. Such a metal often opens a gap by a Peierls distortion, which needs a larger cell or less symmetry than the relaxation allows."]}, "run_times": {"this_property": ["r²SCAN single point with band energies, 10 runs (20 atoms, 162 k-points): from 9 s (bands at 42 k-points) to 85 s (bands at 640 k-points) on 16 vCPUs, summing to 7.3 min.", "BoltzTraP2, band interpolation and Boltzmann transport, 5 runs (20 atoms, 11 bands): from 3 s (90 irreducible k-points) to 13 s (1,280 irreducible k-points) on 4 vCPUs (Intel Xeon), summing to 29 s.", "Together these used 2.0 vCPU-hours."]}}